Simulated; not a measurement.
{"material": "amorphous SiO₂/largely crystalline HfO₂ with an oxide layer of 75% Lu and 25% Gd", "family": "dipole layers between amorphous silica and largely crystalline hafnia", "design": {"dopant": "Lu", "codopant": "Gd", "share": 25}, "added_cations_1e14_per_cm2": {"Gd": 1.81, "Lu": 5.44}, "method": "Learned potentials made this structure. NEP89 quenched the two films, and PET-MAD relaxed them, and then, with every mass set to 25 u, melted the middle of the stack at 5000 K, held it at 3200 K for 4.5 ps, cooled it to 1400 K in 9 ps and then to 100 K, and relaxed it. r²SCAN in VASP at 420 eV (PAW, Γ point, dipole correction) then relaxed it for up to 12 steps, towards 0.12 eV/Å. Atoms tagged 0 stayed where the potentials put them, and those tagged 2 moved as one body. A threshold shift is the vacuum step of a blank, which is the same stack with a layer of HfO₂, less this stack's. The learned potential is poor for open 4f shells, so it melted Y in place of Gd, and only the DFT relaxation tells the two apart. There Gd is trivalent, with its 4f electrons held in the core, so their levels are left out of the gap. Our DFT code has no PAW file of Eu, Gd or Yb with 4f in the core, so VASP calculated these cells. The undoped ones are our DFT code's.", "check_against_measurements": "This method missed its check: for six elements, differences between mean shifts were 0.32 V off, where 0.25 was allowed and predicting no change gives 0.44. That supports a large change's direction, and not its size. The other quantities are unchecked. Measured with Gd alone, in other stacks: about −0.35 V from a cap of unknown dose, though +0.11 V without the gate's silicon overlayer (Caraveo-Frescas et al., Applied Physics Letters, 2012). No measured shift was compared for Lu.", "limits": "There is no silicon channel, gate metal or fixed charge, and the layer was put at the interface by hand. The potentials have no explicit long-range electrostatics. PET-MAD's energies favour large dipoles more than r²SCAN's do, so it probably exaggerates differences between layers. The slab's free faces can set its gap. The melt's height is fixed by an assumed volume for each oxide, which the added thickness mostly repeats.", "note": "This is one small glass. Its step scatters from glass to glass by 0.6 to 1.2 V, depending on the layer, so only the mean of many is a prediction. A state's shares are of its weight inside VASP's PAW spheres, and another division would give other shares.", "zero_of_the_shifts": "The blank only adds HfO₂ to HfO₂, which should shift nothing, yet its vacuum step lies 0.26 ± 0.05 V from that of the stack with no layer, for an unknown cause. So the zero of these shifts is unsure by about that much, and those from the blank were mostly more negative than the measured ones.", "threshold_shift_of_all_cells_V": {"mean": -0.373, "standard_error": 0.072, "cells": 128, "mean_from_the_stack_with_no_layer": -0.108}, "r2SCAN": {"vacuum_step_hafnia_less_silica_eV": -0.924, "slab_gap_eV": 4.026, "highest_filled_state_shares": {"O": 0.93, "Si": 0.01, "Hf": 0.02, "Gd": 0.02, "Lu": 0.01}, "lowest_empty_state_shares": {"O": 0.13, "Si": 0.0, "Hf": 0.86, "Gd": 0.0, "Lu": 0.0}, "threshold_shift_V": -0.342, "largest_force_left_eV_per_angstrom": 0.086, "dopants": {"Gd": {"effective_coordination_number": 5.4, "oxygen_bond_angstrom": 2.275, "share_of_its_oxygens_on_Si": 0.67, "share_of_its_oxygens_on_Hf": 0.25}, "Lu": {"effective_coordination_number": 6.04, "oxygen_bond_angstrom": 2.234, "share_of_its_oxygens_on_Si": 0.28, "share_of_its_oxygens_on_Hf": 0.79}}, "Si_O_Si_bridges": 41, "oxygens_on_one_Si": 13, "O_O_bonds": 0}, "structure_from_the_learned_potentials": {"cell_angstrom": [10.5, 10.5, 29.0], "elements": "O O Si O O O O O O Si Si O Si Si Si O O O Si O O O Si O O O Si Si O O Si O O O Si O Si O O Si O O O O O Si O Si O Si Si O O Si Si Si O O O O O Si O O O O Si Si O O O O Hf O O Hf Hf O O Hf O O O Hf O O O O O O O O O Hf O O O Hf Hf O O Hf O Hf O O Hf O Hf O Hf O O O Hf O Hf Hf O O O O O Hf Hf O Hf Hf Hf Hf O O O O O O Hf O O O O Hf O O O Gd Lu O O Lu O O Gd Lu O O O O Lu O O O Lu Lu", "tags": "01111011100000101111101111100001011011100010001001100011011011101101010121122121111122211211222211222111122221212111122222112112111111221122222211111111111111111111", "positions_angstrom": [[4.499, 5.243, 8.047], [2.106, 2.893, 9.667], [4.143, 2.642, 13.403], [7.271, 9.918, 18.079], [1.643, 7.366, 12.121], [5.368, 9.921, 7.876], [8.277, 5.764, 11.435], [9.665, 10.392, 10.128], [0.086, 6.027, 10.253], [0.792, 3.009, 8.697], [7.914, 2.068, 6.423], [8.447, 5.785, 8.556], [2.76, 0.124, 5.682], [0.438, 2.083, 5.912], [8.982, 6.302, 10.05], [2.792, 8.955, 5.269], [1.917, 4.711, 11.666], [8.831, 7.897, 9.918], [1.489, 6.2, 11.018], [5.571, 3.352, 13.05], [0.598, 8.083, 14.519], [0.823, 3.657, 5.528], [4.65, 8.392, 10.622], [5.958, 1.217, 9.848], [9.2, 8.947, 12.378], [8.151, 1.654, 11.282], [0.764, 0.717, 13.217], [3.788, 9.513, 8.07], [1.086, 4.467, 7.978], [6.609, 2.054, 5.418], [2.963, 7.455, 6.1], [5.105, 7.02, 9.92], [4.731, 3.863, 5.792], [5.876, 0.704, 12.469], [4.104, 5.776, 9.51], [4.02, 1.155, 5.264], [2.895, 3.584, 10.888], [2.628, 6.407, 9.845], [8.152, 6.95, 13.972], [8.201, 5.135, 7.099], [9.337, 1.757, 5.67], [6.716, 5.608, 6.53], [0.302, 1.464, 11.845], [8.079, 3.522, 7.127], [2.84, 0.066, 7.302], [6.01, 0.874, 8.292], [3.496, 3.748, 14.413], [5.057, 2.26, 5.95], [9.622, 5.495, 6.329], [9.65, 1.42, 10.701], [6.774, 0.744, 11.192], [3.342, 8.028, 7.577], [1.396, 0.926, 5.222], [5.08, 5.308, 6.518], [1.855, 8.339, 13.472], [6.361, 3.877, 14.374], [7.493, 1.018, 7.613], [10.168, 5.273, 13.273], [5.717, 5.19, 15.141], [1.676, 6.366, 6.117], [4.192, 4.439, 10.42], [8.628, 5.632, 13.078], [10.02, 2.632, 9.646], [4.261, 6.503, 5.719], [3.741, 9.359, 9.718], [6.332, 2.621, 15.432], [0.707, 5.04, 6.466], [8.773, 9.202, 10.859], [0.707, 1.94, 7.494], [3.256, 2.523, 12.025], [5.08, 1.998, 7.563], [7.212, 9.704, 10.759], [9.052, 4.761, 22.239], [5.572, 4.95, 20.148], [8.897, 2.183, 19.802], [3.801, 2.174, 23.344], [7.301, 2.175, 23.346], [2.135, 2.607, 16.582], [5.55, 6.124, 23.719], [3.662, 1.207, 19.65], [3.532, 8.07, 19.225], [5.468, 0.1, 20.019], [7.692, 5.121, 17.73], [0.726, 6.939, 16.392], [0.297, 8.898, 21.963], [9.053, 3.319, 23.768], [3.8, 8.897, 21.96], [2.39, 8.021, 16.694], [0.529, 0.041, 18.031], [3.805, 6.175, 21.76], [4.042, 2.731, 18.439], [9.21, 7.6, 16.339], [7.295, 8.896, 21.961], [9.045, 10.01, 22.246], [7.299, 6.177, 21.76], [9.046, 0.875, 23.718], [9.094, 4.813, 20.03], [0.09, 6.158, 19.602], [5.548, 10.014, 22.249], [7.305, 3.647, 21.952], [2.05, 3.317, 23.762], [2.126, 9.161, 18.369], [3.513, 0.09, 17.949], [7.39, 0.836, 16.212], [0.168, 2.734, 18.175], [0.301, 6.178, 21.759], [5.553, 4.763, 22.237], [5.549, 0.878, 23.725], [0.297, 7.42, 23.349], [0.462, 5.308, 17.789], [3.799, 7.421, 23.349], [5.445, 0.202, 16.291], [9.045, 8.565, 23.773], [7.099, 2.026, 18.067], [9.058, 8.942, 14.432], [1.976, 2.405, 19.852], [8.702, 3.343, 18.08], [0.299, 2.174, 23.343], [2.048, 6.122, 23.715], [3.803, 3.646, 21.95], [2.049, 0.875, 23.716], [0.297, 0.926, 21.759], [1.768, 9.93, 12.992], [7.391, 0.776, 19.634], [7.295, 7.421, 23.35], [5.548, 7.718, 16.205], [0.269, 1.273, 19.675], [2.048, 10.009, 22.244], [7.298, 6.009, 19.569], [4.026, 6.156, 19.503], [5.886, 7.211, 18.919], [3.495, 5.373, 17.733], [2.021, 10.319, 20.149], [8.826, 7.318, 19.484], [3.806, 0.926, 21.762], [2.048, 8.564, 23.772], [2.112, 3.744, 18.202], [2.051, 5.252, 20.016], [7.296, 0.927, 21.762], [0.301, 3.647, 21.948], [5.546, 8.568, 23.778], [2.052, 4.761, 22.237], [9.049, 6.124, 23.717], [5.551, 3.321, 23.764], [10.07, 0.207, 14.164], [1.367, 4.108, 13.931], [9.245, 9.022, 18.14], [7.284, 9.877, 14.629], [4.045, 1.261, 14.245], [0.245, 1.35, 16.165], [1.784, 5.658, 15.371], [9.119, 10.193, 20.069], [5.131, 9.839, 13.987], [5.289, 9.081, 17.873], [3.285, 8.031, 14.159], [8.923, 2.43, 16.276], [4.856, 8.598, 12.113], [0.584, 7.817, 18.494], [7.24, 6.468, 15.963], [7.807, 4.414, 13.851], [9.139, 10.248, 16.333], [1.235, 1.934, 14.185], [3.856, 6.385, 15.654], [4.244, 2.026, 16.321]]}, "structure_after_r2SCAN": {"cell_angstrom": [10.5, 10.5, 29.0], "elements": "O O Si O O O O O O Si Si O Si Si Si O O O Si O O O Si O O O Si Si O O Si O O O Si O Si O O Si O O O O O Si O Si O Si Si O O Si Si Si O O O O O Si O O O O Si Si O O O O Hf O O Hf Hf O O Hf O O O Hf O O O O O O O O O Hf O O O Hf Hf O O Hf O Hf O O Hf O Hf O Hf O O O Hf O Hf Hf O O O O O Hf Hf O Hf Hf Hf Hf O O O O O O Hf O O O O Hf O O O Gd Lu O O Lu O O Gd Lu O O O O Lu O O O Lu Lu", "tags": "01111011100000101111101111100001011011100010001001100011011011101101010121122121111122211211222211222111122221212111122222112112111111221122222211111111111111111111", "positions_angstrom": [[4.499, 5.243, 8.047], [2.116, 2.872, 9.626], [4.118, 2.63, 13.301], [7.201, 9.989, 17.892], [1.553, 7.405, 11.976], [5.368, 9.921, 7.876], [8.242, 5.851, 11.374], [9.577, 10.442, 10.028], [0.057, 6.054, 10.156], [0.792, 3.009, 8.697], [7.914, 2.068, 6.423], [8.447, 5.785, 8.556], [2.76, 0.124, 5.682], [0.438, 2.083, 5.912], [8.963, 6.355, 9.999], [2.792, 8.955, 5.269], [1.866, 4.735, 11.57], [8.796, 7.944, 9.805], [1.461, 6.221, 10.9], [5.51, 3.392, 12.91], [0.503, 8.14, 14.348], [0.823, 3.657, 5.528], [4.767, 8.419, 10.584], [5.896, 1.287, 9.826], [9.072, 8.985, 12.258], [8.093, 1.665, 11.236], [0.72, 0.732, 13.084], [3.788, 9.513, 8.07], [1.086, 4.467, 7.978], [6.609, 2.054, 5.418], [2.963, 7.455, 6.1], [5.138, 7.034, 9.856], [4.731, 3.863, 5.792], [5.814, 0.71, 12.43], [4.113, 5.803, 9.49], [4.02, 1.155, 5.264], [2.877, 3.611, 10.832], [2.625, 6.417, 9.764], [8.066, 7.004, 13.886], [8.201, 5.135, 7.099], [9.337, 1.757, 5.67], [6.716, 5.608, 6.53], [0.262, 1.505, 11.732], [8.079, 3.522, 7.127], [2.84, 0.066, 7.302], [6.01, 0.874, 8.292], [3.498, 3.74, 14.344], [5.057, 2.26, 5.95], [9.622, 5.495, 6.329], [9.583, 1.46, 10.625], [6.702, 0.779, 11.152], [3.342, 8.028, 7.577], [1.396, 0.926, 5.222], [5.08, 5.308, 6.518], [1.766, 8.369, 13.303], [6.275, 3.972, 14.231], [7.493, 1.018, 7.613], [10.104, 5.322, 13.232], [5.659, 5.321, 14.971], [1.676, 6.366, 6.117], [4.182, 4.475, 10.418], [8.57, 5.69, 13.005], [9.977, 2.682, 9.599], [4.261, 6.503, 5.719], [3.785, 9.362, 9.724], [6.228, 2.718, 15.288], [0.707, 5.04, 6.466], [8.682, 9.246, 10.734], [0.707, 1.94, 7.494], [3.188, 2.533, 11.96], [5.08, 1.998, 7.563], [7.111, 9.743, 10.616], [8.969, 4.939, 21.971], [5.486, 5.128, 19.903], [8.817, 2.293, 19.553], [3.717, 2.352, 23.076], [7.217, 2.353, 23.078], [2.029, 2.75, 16.381], [5.466, 6.301, 23.451], [3.569, 1.33, 19.401], [3.519, 8.221, 18.961], [5.377, 0.241, 19.764], [7.619, 5.217, 17.487], [0.651, 7.043, 16.185], [0.213, 9.075, 21.695], [8.97, 3.497, 23.5], [3.717, 9.075, 21.692], [2.296, 8.132, 16.488], [0.482, 0.158, 17.806], [3.721, 6.353, 21.493], [3.95, 2.868, 18.219], [9.124, 7.718, 16.181], [7.211, 9.074, 21.693], [8.962, 10.187, 21.978], [7.215, 6.355, 21.493], [8.962, 1.053, 23.45], [8.996, 4.946, 19.782], [-0.009, 6.289, 19.356], [5.465, 10.191, 21.981], [7.221, 3.824, 21.684], [1.966, 3.494, 23.494], [2.059, 9.284, 18.139], [3.414, 0.226, 17.694], [7.315, 0.946, 16.015], [0.078, 2.864, 17.955], [0.217, 6.355, 21.491], [5.47, 4.941, 21.969], [5.466, 1.056, 23.457], [0.214, 7.598, 23.081], [0.368, 5.43, 17.568], [3.715, 7.599, 23.081], [5.395, 0.328, 16.157], [8.961, 8.743, 23.505], [7.027, 2.128, 17.842], [8.975, 9.009, 14.291], [1.888, 2.517, 19.6], [8.618, 3.45, 17.846], [0.215, 2.352, 23.075], [1.965, 6.299, 23.447], [3.719, 3.823, 21.683], [1.965, 1.052, 23.448], [0.213, 1.104, 21.492], [1.708, 9.949, 12.815], [7.312, 0.887, 19.387], [7.212, 7.599, 23.082], [5.399, 7.924, 15.891], [0.18, 1.404, 19.428], [1.965, 10.186, 21.976], [7.22, 6.127, 19.298], [3.943, 6.302, 19.239], [5.839, 7.271, 18.496], [3.404, 5.508, 17.505], [1.956, 10.44, 19.905], [8.733, 7.43, 19.218], [3.723, 1.104, 21.494], [1.965, 8.742, 23.504], [2.015, 3.868, 17.99], [1.974, 5.391, 19.77], [7.212, 1.105, 21.494], [0.217, 3.824, 21.681], [5.462, 8.746, 23.51], [1.969, 4.938, 21.969], [8.966, 6.301, 23.449], [5.468, 3.499, 23.496], [9.999, 0.234, 13.998], [1.33, 4.115, 13.848], [9.186, 9.147, 17.933], [7.224, 9.926, 14.524], [3.964, 1.259, 14.144], [0.148, 1.442, 15.988], [1.746, 5.764, 15.2], [9.058, 10.33, 19.826], [5.035, 9.782, 13.963], [5.217, 9.216, 17.644], [3.189, 8.035, 13.978], [8.853, 2.541, 16.055], [4.972, 8.517, 12.088], [0.522, 7.948, 18.309], [7.106, 6.639, 15.835], [7.725, 4.459, 13.697], [9.07, 10.394, 16.178], [1.208, 1.911, 14.08], [3.774, 6.484, 15.455], [4.137, 2.114, 16.148]]}, "run_times": ["melt and quench of 2 cells with the learned potential PET-MAD, 64 runs (164 atoms): 4,223 to 5,994 s each on 4 vCPUs (AMD EPYC).", "r²SCAN relaxation in VASP, 128 runs (164 atoms): 2,207 to 19,687 s each on 16 vCPUs (AMD EPYC, Intel Xeon).", "HSE06 single point in VASP, 4 runs (164 atoms): 1,446 to 2,193 s each on 16 vCPUs (AMD EPYC)."]}